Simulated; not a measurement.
{"formula": "Ca2FeN2", "space_group": "C2/m", "property": "lattice thermal conductivity", "of": {"temperature_K": 300}, "method": {"name": "the phonons' Boltzmann equation with three-phonon, four-phonon and isotope scattering but none by spins, and wave-like tunnelling between branches, on forces from r²SCAN", "program": "The DFT code, phono3py 4.13 and FourPhonon 1.3, with our own scripts for the force constants", "known_error": "In our test of r²SCAN near 300 K on 44 crystals that are bonded in three dimensions, it lay typically 13% above single crystals' measured values and 50% above polycrystals', and one in ten was off by a factor of 2. None of those was a metal or a magnet, or held hydrogen."}, "notes": ["The crystal is taken as perfectly ordered, and any mixing of its elements on one kind of site, as in a solid solution, would usually lower the conductivity, and greatly if their masses differ widely.", "The conductivity is a mean over directions, for the perfect lattice as it is at 0 K, whether or not that survives to this temperature.", "The force constants were fitted to the forces in 70 randomly displaced supercells, with Born charges found by perturbation theory with PBEsol+U, on the crystal as relaxed in that, with a U of 3.5 eV on Fe.", "The forces are those of the antiferromagnetic state that was calculated, at 0 K. Heat that the spins carry is left out, and so is their scattering of phonons. That scattering would lower the lattice's part, above all where the spins are disordered. In our test at 300 K, MnF₂, MnO and MnTe, and NiO and Fe₂O₃ with a U, came out at 0.7 to 1.4 times their measured conductivities, but Cr₂O₃ at 3.4 times.", "The strongest bonds set the cubic forces' share, which says little of a loosely held atom.", "The carriers' medians are weighted by the heat that each mode carries, and that of the free path needn't be the product of the other two. These medians follow whichever modes still carry the heat, so more scattering can raise them.", "Branches are counted from the lowest at each wavevector.", "The phonons' mesh has 990 wavevectors, and a listed mode's share of the heat is that of all its equivalent wavevectors together. The modes nearest Γ also stand for the longer waves that the mesh misses, so their shares, and those of the lowest frequencies, depend on the mesh.", "Tunnelling between branches is in the conductivity, and is left out of the shares of the heat and of the medians.", "The grains' walls are taken to scatter every phonon. The values by axis within one grain have the bulk crystal's tunnelling.", "An element's sites are numbered in the order in which the structure lists them.", "The heat capacity and the diffusivity too are the vibrations' alone.", "Wavevectors q are in the reciprocal axes of the conventional cell.", "The remaining notes are on the crystal's structure and ground state.", "r²SCAN can choose the wrong magnetic order, or give one to a crystal that really has none."], "caution": "The crystal's structure or ground state is in some doubt; see the notes after the results.", "structure": {"cell": {"a": 10.835, "b": 4.957, "c": 6.778, "beta": 121}, "sites": [["Ca", "4i", 0.0393, 0, 0.2653], ["Ca", "4i", 0.3222, 0, 0.907], ["Fe", "4i", 0.3706, 0, 0.376], ["N", "4i", 0.1876, 0, 0.1117], ["N", "4i", 0.4797, 0, 0.698]], "relaxed_in": "r²SCAN", "starting_structure": "a calculated one from the Materials Project"}, "values": {"conductivity_W_per_m_K": 9.8, "conductivity_by_axis_W_per_m_K": {"a": 9.7, "b": 10, "c": 7.8}, "principal_conductivities_W_per_m_K": [7.5, 10, 12], "isotopically_pure_conductivity_W_per_m_K": 9.9, "conductivity_in_100_nm_grains_W_per_m_K": 6.2, "conductivity_by_axis_within_one_100_nm_grain_W_per_m_K": {"a": 6.0, "b": 6.5, "c": 4.7}, "frequency_below_which_heat_is_carried_in_100_nm_grains_cm-1": {"50%": 101, "90%": 212}, "percent_of_heat_by_the_lowest_three_branches_in_100_nm_grains": 72, "lattice_thermal_diffusivity_mm2_per_s": 4.5, "isochoric_heat_capacity_MJ_per_m3_K": 2.18, "heat_carriers": {"median_free_path_nm": 39, "median_speed_km_per_s": 3.5, "median_lifetime_ps": 10, "percent_of_heat_capacity_that_carries_half_the_heat": 1.4}, "frequency_below_which_heat_is_carried_cm-1": {"50%": 80, "90%": 178}, "percent_of_heat_by_frequency_cm-1": {"0 to 25": 13, "25 to 50": 16, "50 to 75": 19, "75 to 100": 17, "100 to 125": 12, "125 to 150": 8, "150 to 175": 5, "175 to 200": 3, "200 to 225": 2, "225 to 250": 2, "over 250": 4}, "percent_of_heat_by_branch": {"1": 27, "2": 31, "3": 24, "4": 3, "5": 2, "6": 2, "7 to 30": 11}, "modes_that_carry_the_most_heat": [{"branch": 2, "at": "q = (0, 1/11, 0)", "equivalent_wavevectors": 2, "frequency_cm-1": 22, "speed_km_per_s": 3.5, "lifetime_ps": 230, "percent_of_heat": 2.9}, {"branch": 2, "at": "q = (1/5, 0, −1/9)", "equivalent_wavevectors": 2, "frequency_cm-1": 24, "speed_km_per_s": 3.5, "lifetime_ps": 220, "percent_of_heat": 2.9}, {"branch": 3, "at": "q = (1/5, 1/11, 0)", "equivalent_wavevectors": 4, "frequency_cm-1": 59, "speed_km_per_s": 6.2, "lifetime_ps": 27, "percent_of_heat": 1.8}, {"branch": 1, "at": "q = (1/5, 0, 0)", "equivalent_wavevectors": 2, "frequency_cm-1": 23, "speed_km_per_s": 3.2, "lifetime_ps": 150, "percent_of_heat": 1.6}, {"branch": 1, "at": "q = (1/5, 0, −1/9)", "equivalent_wavevectors": 2, "frequency_cm-1": 23, "speed_km_per_s": 3.8, "lifetime_ps": 100, "percent_of_heat": 1.6}, {"branch": 3, "at": "q = (0, 0, 1/9)", "equivalent_wavevectors": 2, "frequency_cm-1": 44, "speed_km_per_s": 7.0, "lifetime_ps": 32, "percent_of_heat": 1.6}, {"branch": 3, "at": "q = (0, 1/11, 1/9)", "equivalent_wavevectors": 4, "frequency_cm-1": 56, "speed_km_per_s": 6.2, "lifetime_ps": 22, "percent_of_heat": 1.5}, {"branch": 1, "at": "q = (0, 0, 1/9)", "equivalent_wavevectors": 2, "frequency_cm-1": 20, "speed_km_per_s": 3.1, "lifetime_ps": 150, "percent_of_heat": 1.5}], "heat_capacity_weighted_anharmonic_linewidth_percent_of_frequency": 1.4, "cubic_forces_at_classical_thermal_displacements_percent_of_harmonic": 18, "four_phonon_percent_of_heat_carrying_phonons_scattering": 5, "tunnelling_percent_of_conductivity": 3}, "ground_state": {"method": "r²SCAN", "program": "dft", "energy_above_hull_meV_per_atom": 0, "magnetic_order": "antiferromagnetic"}, "notes_on_the_results": {"notes": ["The direction of the lowest principal value lies 14° from c.", "The conductivity would be 6% higher without four-phonon scattering, and 1% lower in the relaxation-time approximation.", "Our own correction for the longest sound waves, which phono3py's mesh samples poorly, gives 12% of the conductivity.", "Tunnelling isn't calculated again for the mean values without four-phonon scattering, with one isotope of each element and in grains, but is held at 0.25 W/(m K).", "By the fitted force constants, the lowest optical mode at Γ is 144 cm⁻¹, moving the atoms mostly along b, with 86% of its kinetic energy on Fe and 10% on Ca; and the lowest mode of the waves that double the cell, at q = (1, 0, 1/2), is 64 cm⁻¹, with 51% of its kinetic energy on Ca (37% on Ca2 and 14% on Ca1), 35% on Fe and 14% on N.", "A separate calculation of its harmonic spectrum, by frozen waves, found no imaginary mode at its own wavevectors.", "The remaining notes are on the crystal's structure and ground state.", "Without a U, the gap in r²SCAN of a compound with moments on an open d shell can be several times too narrow."]}, "run_times": {"this_property": ["Drawing of randomly displaced supercells: 3 s on 4 vCPUs (Intel Xeon).", "r²SCAN single point, 74 runs (spin-polarised): from 29 s (60 atoms, 2×2×2 k-mesh) to 1.9 min (100 atoms, 8 k-points) on 16 vCPUs, summing to 75 min.", "PBEsol+U single point, 4 runs (20 atoms, spin-polarised): from 9 s (25 k-points, light settings) to 13 s (36 k-points) on 4 vCPUs (AMD EPYC), summing to 43 s.", "PBEsol+U single point, 2 runs (20 atoms, spin-polarised): 14 s (128 k-points) and 19 s (192 k-points) on 16 vCPUs.", "PBEsol+U search for the lowest filling of the orbitals, 2 runs (20 atoms, 15 k-points, spin-polarised, light settings): 8 to 10 s each on 4 vCPUs (AMD EPYC).", "PBEsol+U relaxation (20 atoms, 72 k-points, spin-polarised, 5 steps): 10 s on 16 vCPUs (AMD EPYC).", "PBEsol+U single point with band energies, 2 runs (20 atoms, 128 k-points, spin-polarised): 12 s (bands at 14 k-points) and 29 s (bands at 112 k-points) on 16 vCPUs (AMD EPYC).", "PBEsol+U DFPT permittivity and Born charges with their ground state (20 atoms, 100 k-points, 960-point k-mesh for the field's response in a reduced basis, spin-polarised): 29 min on 32 vCPUs (Intel Xeon).", "phono3py and FourPhonon, phonon Boltzmann transport with three-phonon scattering and randomly sampled four-phonon processes, after a fit of force constants to given forces (10 atoms, 990 three-phonon q-points): 5.3 min on 16 vCPUs (AMD EPYC).", "Together these used 37 vCPU-hours."]}}